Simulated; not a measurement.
{"formula": "AgNiInF6", "space_group": "P-31c", "property": "dielectric response", "method": {"name": "r²SCAN+U (U = 2.4 eV on Ni) finite displacements for the vibrations and the Born charges, by forces and Berry phases, and HSE06 perturbation theory for the electronic permittivity, at 0 K, in its magnetic order", "program": "dft", "known_error": "In our tests of this method on magnetic insulators in which HSE06 gave a value, most of them with a U, the electronic permittivity was typically 5% from the measured one (12 crystals, whose mean errors reached 10%), and the static one typically 7% (15, many measured at room temperature, whose mean errors reached 21%)."}, "notes": ["Perturbation theory here doesn't take r²SCAN with spin, so the electronic permittivity is HSE06's, on the same structure.", "The indices and the reflectance, at normal incidence, hold well below the gap and above the vibrations, and the polarisability is by Clausius and Mossotti's relation. A single permittivity is a mean over directions, and the single index and the reflectance follow from the mean electronic permittivity. The principal indices are listed lowest first, and the birefringence is their spread.", "Tensors have x along a and y in the plane of a and b, and a Born tensor is that of the atom at its site's listed position, with a row for each direction of the field.", "The listed frequencies are harmonic, at Γ and transverse, with each degenerate set given once. Stability away from Γ wasn't calculated.", "The remaining notes are on the crystal's structure and ground state.", "In our tests on five chlorides and bromides, the gap in r²SCAN with a U was up to 1.5 eV too narrow. We have tested no fluoride, whose gap may be several eV too narrow.", "r²SCAN+U can choose the wrong magnetic order, or give one to a crystal that really has none."], "caution": "The crystal's structure or ground state is in some doubt; see the notes after the results.", "values": {"static_permittivity": 5.8, "electronic_permittivity": 2.31, "ionic_permittivity": 3.49, "refractive_index": 1.52, "principal_refractive_indices": [1.489, 1.536, 1.536], "birefringence": 0.047, "reflectance_below_the_gap": 0.043, "electronic_polarisability_Å3_per_formula_unit": 9.46, "static_permittivity_tensor": [[5.55, 0, 0], [0, 5.55, 0], [0, 0, 6.32]], "electronic_permittivity_tensor": [[2.36, 0, 0], [0, 2.36, 0], [0, 0, 2.22]], "born_charges_e": [{"site": "Ag", "mean": 1.38, "tensor": [[1.35, -0.03, 0], [0.03, 1.35, 0], [0, 0, 1.45]]}, {"site": "Ni", "mean": 2.03, "tensor": [[2.21, 0, 0], [0, 2.21, 0], [0, 0, 1.66]]}, {"site": "In", "mean": 3.08, "tensor": [[3.31, 0, 0], [0, 3.31, 0], [0, 0, 2.64]]}, {"site": "F", "mean": -1.08, "tensor": [[-1.23, -0.15, 0.15], [-0.13, -1.06, -0.3], [0.19, -0.28, -0.96]]}], "infrared_active_frequencies_cm-1": [71, 75, 97, 112, 117, 181, 181, 232, 302, 356, 366, 369, 416, 451], "permittivity_that_each_adds": [0.99, 0.01, 0.54, 0.05, 0.03, 0.0, 0.57, 0.01, 0.04, 0.03, 0.2, 0.76, 0.15, 0.12], "other_optical_frequencies_cm-1": [46, 64, 98, 112, 128, 179, 189, 191, 193, 232, 291, 347, 367, 384, 420, 420, 443, 475, 475, 477], "highest_polar_longitudinal_frequency_cm-1": 501}, "structure": {"cell": {"a": 5.473, "c": 10.052}, "sites": [["Ag", "2b", 0, 0, 0], ["Ni", "2c", "1/3", "2/3", 0.25], ["In", "2d", "2/3", "1/3", 0.25], ["F", "12i", 0.0103, 0.3723, 0.1417]], "relaxed_in": "r²SCAN+U (U = 2.4 eV on Ni)", "starting_structure": "a calculated one from the Alexandria database"}, "ground_state": {"method": "r²SCAN+U", "program": "dft", "energy_above_hull_meV_per_atom": 39, "magnetic_order": "antiferromagnetic", "kind_of_order_is_decided_in_this_method": false}, "notes_on_the_results": {"notes": ["Of the 3.49 that the ions add to the mean permittivity, 0.99 comes from the vibration at 71 cm⁻¹ (kinetic energy 51% Ag and 42% F), 0.76 from that at 369 cm⁻¹ (71% F and 26% Ni) and 0.57 from that at 181 cm⁻¹ (83% F and 16% In). The polar vibrations' mean frequency, weighted by what each adds and taken over inverse squares, is 110 cm⁻¹.", "The lowest optical vibration's kinetic energy is 41% In, 39% F and 20% Ni, and the highest one's 73% F, 16% In and 11% Ni.", "The structure's symmetry forbids piezoelectricity.", "For comparison, the crystal was relaxed again and calculated wholly in PBEsol, with a U of 6.2 eV on Ni. Its volume there is 0.3% larger. Its gap on the k-mesh is then 1.60 eV. That gives a mean electronic permittivity of 2.66 and a static one of 6.37, with the lowest vibration at 41 cm⁻¹. That relaxation, and any run in PBEsol with phonons or Berry phases, count in this record's times, but not in its values.", "The remaining notes are on the crystal's structure and ground state.", "The magnetic order is undecided, since the lowest states are too close to rank with confidence.", "The gap depends on the order: in r²SCAN+U and on the same k-points, another state, with a net moment of 2.0 μB per formula unit, has a gap that is 0.06 eV narrower."]}, "run_times": {"this_property": ["r²SCAN+U finite-difference Γ-point phonons with their ground state (18 atoms, 75 k-points, spin-polarised): 6.7 min on 16 vCPUs (Intel Xeon).", "r²SCAN+U single point with Berry-phase polarisation (18 atoms, 108 k-points, spin-polarised): 79 s on 4 vCPUs (Intel Xeon).", "r²SCAN+U single point with Berry-phase polarisation, 9 runs (18 atoms, 108 k-points, spin-polarised): 25 to 65 s each on 16 vCPUs, summing to 7.2 min.", "HSE06 single point (18 atoms, 32 k-points, spin-polarised): 1.9 min on 16 vCPUs (Intel Xeon).", "HSE06 DFPT permittivity and Born charges with their ground state (18 atoms, 32 k-points, further k-points of its own for the field's response, spin-polarised): 12 min on 32 vCPUs (Intel Xeon).", "PBEsol+U single point, 2 runs (18 atoms, spin-polarised): 18 s (48 k-points) and 30 s (196 k-points) on 4 vCPUs (AMD EPYC).", "PBEsol+U relaxation (18 atoms, 48 k-points, spin-polarised, 7 steps): 30 s on 4 vCPUs (AMD EPYC).", "PBEsol+U single point with band energies, 3 runs (18 atoms, 196 k-points, spin-polarised): from 20 s (bands at 35 k-points) to 20 s (bands at 27 k-points) on 16 vCPUs (AMD EPYC), summing to 60 s.", "PBEsol+U DFPT Γ-point phonons, permittivity and Born charges with their ground state (18 atoms, 75 k-points, further k-points of its own for the field's response, spin-polarised): 3.7 min on 16 vCPUs (Intel Xeon).", "Together these used 12 vCPU-hours."]}}